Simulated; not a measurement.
{"material": "Ni₅Ga₃ on AlGaAs₂(001)", "family": "metallic compounds on III–V and II–VI semiconductors", "design": {"semiconductor": "AlGaAs2", "face": "(001)", "contact": "Ni5Ga3"}, "name": "Ni₅Ga₃ on AlGaAs₂(001)", "semiconductor": "AlGaAs2", "semiconductor_face": "(001)", "contact": "Ni5Ga3", "contact_structure": "relaxed from COD 1523251", "contact_space_group": "Cmmm", "spin": "none, so any magnetic order is left out", "terminating_element": null, "segregated_element": null, "method": "Periodic cells of alternating semiconductor and contact, each with two interfaces and its own orientation of the contact, which takes the strain. The learned potential PET-MAD chose each cell's endings and arrangement. Our DFT code then relaxed all but the semiconductor's middle in r²SCAN (PAW, 480 eV). A barrier joins r²SCAN's Fermi level to the bulk's HSE06 band edges through the electrostatic potential in that middle, with spin–orbit coupling in the valence edge. It and the interface energy are means of the cell's two interfaces. The interface energy is against the bulk semiconductor and the strained contact, whose strain energy is the learned potential's, at the chemical potentials given, which are in the middle of any range that is left free, and against the pure element for any added atoms. That with no reservoir has each cell at the potentials that favour it least, of those that the two crystals allow with the difference between the two mixed elements held as given. A relaxation has settled once its forces are under 0.12 eV/Å and the next step promises under 0.03 eV, or once they are under 0.35 eV/Å and two steps have gained under 0.03 eV.", "check_against_measurements": {"summary": "This method failed its comparison with measurements on such contacts. Against 47 published barriers of cleanly laid contacts on III–V crystals, nearly all pure metals and two on an antimony-covered face, it was 0.30 eV off (root mean square), and 0.19 eV too low on average. The difference between two contacts on one crystal was 0.22 eV off, which is worse than the 0.17 eV of predicting none, though the difference between two semiconductors under one metal did beat that. These compounds, the ordered alloys and interface energies are unchecked. So these values are this method's, and aren't known to be a real contact's.", "properties": {}}, "notes": ["with one cell, the barrier is that of the arrangement found, and another search could give a different one", "arsenic's chemical potential is against its layers as r²SCAN relaxed them, which lie much further apart than in grey arsenic", "every interface is clean and at 0 K; the search lets the outer 3 to 4 Å of each crystal mix, which for a reactive metal can take up most or all of the contact, as that may be only 11 Å thick", "the search is short and can miss the lowest arrangement, and the barriers have no image lowering or band bending", "the k-mesh is shifted to leave out the zone's centre, so states at a band's very edge aren't sampled; a negative barrier means that the Fermi level lies in the band, and its size is rough", "VASP supplied the band edges' small steps from the k-mesh to the true extrema, and the spin–orbit shift", "the two mixed elements' chemical potentials differ as the energies of formation of AlAs and GaAs do, or as nearly as the contact allows", "AlGaAs₂ is an ordered crystal, which stands for the alloy with equal parts", "a parent compound's calculated gap is 0.2 to 0.4 eV too narrow, so this crystal's is probably narrower than the real alloy's"], "caution": "Some of these results are doubtful; see the notes after them.", "electron_barrier_eV": 0.97, "hole_barrier_eV": 0.77, "hse06_band_gap_eV": 1.74, "interface_energy_J_per_m2": 1.18, "interface_energy_with_no_reservoir_J_per_m2": 1.29, "values_are": "means over the cells", "cells_without_a_result": 0, "barrier_standard_error_eV": 0.14, "barrier_standard_error_is": "from the 0.14 eV by which such a contact's cells usually scatter", "chemical_potentials_against_the_elements_eV": {"Al": -0.79, "Ga": -0.45, "As": -0.45, "Ni": -0.3}, "cells": [{"contact_face": "(110)", "contact_strains_percent": [6.1, -4.2], "area_angstrom2": 112.8, "formula": "Al28As55Ga88Ni96", "electron_barrier_eV": 0.97, "hole_barrier_eV": 0.77, "interface_energy_J_per_m2": 1.18, "k_mesh": [4, 2, 1], "largest_force_eV_per_angstrom": 0.029, "relaxation_settled": true, "thickest_mixed_layer_angstrom": 0.4, "contact_atoms": 156, "contact_atoms_over_3.6_angstrom_from_the_semiconductors": 109, "structure_from_the_learned_potential": {"lattice_angstrom": [[4.015, 8.029, 0.0], [-12.044, 4.015, 0.0], [5.202, 1.076, 38.565]], "species": ["Ni", "Ni", "Ni", "Ni", "Ni", "Ni", "Ga", "Ga", "Ga", "Ga", "Ga", "Ga", "Ni", "Ni", "Ni", "Ni", "Ni", "Ni", "Ni", "Ni", "Ni", "Ni", "Ni", "Ni", "Ga", "Ga", "Ga", "Ga", "Ga", "Ga", "Ni", "Ni", "Ni", "Ni", "Ni", "Ni", "Ga", "As", "As", "As", "As", "As", "Al", "Al", "Al", "Al", "Al", "Al", "Al", "As", "As", "As", "As", "As", "As", "As", "Ga", "Ga", "Ga", "Ga", "Ga", "Ga", "Ga", "As", "As", "As", "As", "As", "As", "As", "Al", "Al", "Al", "Al", "Al", "Al", "Al", "As", "As", "As", "As", "As", "As", "As", "Ga", "Ga", "Ga", "Ga", "Ga", "Ga", "Ga", "As", "As", "As", "As", "As", "As", "As", "Al", "Al", "Al", "Al", "Al", "Al", "Al", "As", "As", "As", "As", "As", "As", "As", "Ga", "Ga", "Ga", "Ga", "Ga", "Ga", "Ga", "As", "As", "As", "As", "As", "As", "As", "Al", "Al", "Al", "Al", "Al", "Al", "Al", "As", "As", "As", "As", "As", "As", "As", "Ga", "Ga", "Ga", "Ga", "Ga", "Ga", "Ni", "As", "Ga", "Ga", "Ga", "Ga", "Ga", "Ga", "Ni", "Ni", "Ni", "Ni", "Ni", "Ni", "Ni", "Ga", "Ni", "Ni", "Ga", "Ga", "Ga", "Ni", "Ni", "Ga", "Ga", "Ni", "Ni", "Ni", "Ni", "Ni", "Ni", "Ga", "Ga", "Ga", "Ga", "Ga", "Ga", "Ni", "Ni", "Ni", "Ni", "Ni", "Ni", "Ni", "Ni", "Ni", "Ni", "Ni", "Ni", "Ga", "Ga", "Ga", "Ga", "Ga", "Ga", "Ni", "Ni", "Ni", "Ni", "Ni", "Ni", "Ga", "Ga", "Ga", "Ga", "Ga", "Ga", "Ni", "Ni", "Ni", "Ni", "Ni", "Ni", "Ni", "Ni", "Ni", "Ni", "Ni", "Ni", "Ga", "Ga", "Ga", "Ga", "Ga", "Ga", "Ni", "Ni", "Ni", "Ni", "Ni", "Ni", "Ni", "Ni", "Ni", "Ni", "Ni", "Ni", "Ga", "Ga", "Ga", "Ga", "Ga", "Ga", "Ni", "Ni", "Ni", "Ni", "Ni", "Ni", "Ga", "Ga", "Ga", "Ga", "Ga", "Ga", "Ni", "Ni", "Ni", "Ni", "Ni", "Ni"], "cartesian_positions_angstrom": [[-7.785, 6.337, -15.164], [-11.145, 4.333, -15.044], [1.653, 6.381, -14.976], [-4.457, 8.337, -15.278], [-5.247, 2.286, -15.157], [-1.587, 4.37, -14.767], [0.304, 8.36, -14.682], [-3.078, 6.294, -14.925], [-0.357, 2.276, -14.582], [-5.783, 10.264, -14.719], [-9.105, 8.28, -14.651], [-6.514, 4.238, -14.741], [-3.941, 4.222, -13.902], [-8.065, 10.274, -13.734], [-5.337, 6.243, -14.044], [-2.717, 2.258, -13.48], [-0.695, 6.276, -13.505], [-10.001, 6.26, -13.624], [-2.049, 8.296, -13.772], [-3.467, 10.247, -13.747], [2.614, 8.258, -13.51], [-6.759, 8.184, -13.621], [0.596, 4.225, -13.36], [-8.828, 4.17, -13.469], [-7.586, 6.082, -12.803], [1.527, 6.3, -12.631], [-11.172, 4.226, -12.645], [-5.194, 2.432, -12.742], [-4.407, 8.21, -12.828], [-1.771, 4.236, -12.32], [0.168, 8.375, -12.351], [-2.955, 6.31, -12.443], [-0.573, 2.163, -12.135], [-5.895, 10.09, -12.228], [-9.062, 8.563, -12.112], [-6.795, 4.024, -11.63], [-4.798, 5.071, -11.938], [1.455, 3.022, -11.517], [2.145, 8.448, -11.171], [-6.936, 8.194, -11.25], [-1.81, 7.967, -11.312], [-9.026, 3.853, -11.072], [2.258, 5.955, -10.125], [-6.125, 2.24, -10.094], [-2.128, 5.667, -10.067], [-1.87, 2.67, -9.979], [-6.275, 5.888, -9.986], [-5.963, 9.972, -9.747], [-10.054, 5.664, -9.604], [0.062, 5.968, -8.773], [-4.012, 2.128, -8.715], [-4.118, 6.004, -8.605], [-8.014, 10.108, -8.437], [-3.934, 9.943, -8.437], [-0.067, 2.017, -8.379], [-8.043, 6.034, -8.338], [0.007, 8.042, -7.329], [-4.037, 4.011, -7.143], [0.042, 4.111, -7.111], [-3.957, 7.932, -7.066], [-8.022, 3.948, -7.018], [-8.009, 8.09, -7.01], [-0.094, 0.03, -6.975], [-10.062, 4.01, -5.649], [2.013, 4.035, -5.648], [-6.001, 4.006, -5.65], [-5.977, 8.027, -5.654], [1.891, 8.025, -5.678], [-2.008, 4.033, -5.706], [-1.927, 8.01, -5.722], [-6.022, 10.037, -4.256], [-10.037, 6.022, -4.256], [-6.022, 2.007, -4.256], [-6.022, 6.022, -4.256], [2.007, 6.022, -4.256], [-2.007, 2.007, -4.256], [-2.007, 6.022, -4.256], [-4.015, 10.037, -2.844], [-8.029, 6.022, -2.844], [-4.015, 2.007, -2.844], [-4.015, 6.022, -2.844], [-8.029, 10.037, -2.844], [0.0, 2.007, -2.844], [0.0, 6.022, -2.844], [-8.029, 4.015, -1.422], [-8.029, 8.029, -1.422], [-4.015, 4.015, -1.422], [-4.015, 8.029, -1.422], [0.0, 0.0, -1.422], [0.0, 4.015, -1.422], [0.0, 8.029, -1.422], [-10.037, 4.015, 0.0], [2.007, 4.015, 0.0], [-6.022, 4.015, 0.0], [-6.022, 8.029, 0.0], [2.007, 8.029, 0.0], [-2.007, 4.015, 0.0], [-2.007, 8.029, 0.0], [-6.022, 10.037, 1.411], [-10.037, 6.022, 1.411], [-6.022, 2.007, 1.411], [-6.022, 6.022, 1.411], [2.007, 6.022, 1.411], [-2.007, 2.007, 1.411], [-2.007, 6.022, 1.411], [-4.015, 10.037, 2.822], [-8.029, 6.022, 2.822], [-4.015, 2.007, 2.822], [-4.015, 6.022, 2.822], [-8.029, 10.037, 2.822], [0.0, 2.007, 2.822], [0.0, 6.022, 2.822], [-8.029, 4.015, 4.245], [-8.029, 8.029, 4.245], [-4.015, 4.015, 4.245], [-4.015, 8.029, 4.245], [0.0, 0.0, 4.245], [0.0, 4.015, 4.245], [0.0, 8.029, 4.245], [-10.019, 4.053, 5.68], [2.019, 4.038, 5.694], [-6.018, 3.993, 5.688], [-6.044, 8.017, 5.646], [1.983, 8.059, 5.698], [-2.016, 3.899, 5.67], [-1.985, 8.067, 5.672], [-1.929, 5.966, 6.903], [-6.045, 10.035, 7.027], [2.069, 6.068, 7.095], [-6.217, 6.021, 7.064], [-9.929, 6.059, 7.13], [-5.91, 2.02, 7.179], [-2.118, 1.957, 7.238], [-4.043, 6.033, 8.095], [0.031, 1.877, 8.415], [-4.005, 10.2, 8.382], [-7.974, 9.828, 8.496], [-0.032, 6.024, 8.39], [-8.006, 6.1, 8.788], [-4.083, 1.967, 8.954], [-3.437, 8.057, 9.311], [-11.384, 3.861, 9.705], [-0.034, 3.952, 9.657], [-0.871, 7.692, 10.028], [-8.068, 3.985, 10.122], [-4.396, 5.683, 10.385], [-8.102, 9.907, 10.85], [2.039, 4.519, 10.987], [-7.593, 7.469, 11.166], [-5.125, 3.268, 11.119], [1.858, 7.367, 11.598], [-4.581, 9.373, 11.33], [-1.674, 5.268, 11.356], [-11.098, 5.479, 11.722], [-3.715, 1.234, 11.406], [-9.906, 3.392, 11.597], [-2.987, 7.345, 11.494], [-6.396, 5.272, 11.612], [-0.151, 3.496, 11.982], [-7.311, 3.089, 12.44], [-0.569, 7.102, 12.467], [-2.462, 2.991, 12.412], [-6.534, 9.104, 12.705], [-3.818, 5.01, 12.547], [-8.566, 5.146, 12.723], [-1.882, 9.17, 12.564], [-5.186, 7.083, 12.65], [-9.79, 7.206, 12.889], [-1.093, 1.166, 13.036], [-7.893, 11.102, 12.948], [0.889, 5.335, 13.227], [-7.29, 6.849, 13.74], [-4.59, 2.817, 13.55], [-3.943, 8.808, 13.692], [-1.411, 4.742, 13.743], [-10.569, 4.824, 14.008], [2.196, 7.006, 14.297], [-5.224, 10.799, 14.077], [0.648, 8.748, 13.852], [-2.615, 6.753, 13.93], [-5.932, 4.746, 14.013], [-8.513, 8.853, 14.315], [0.225, 2.885, 14.353], [-8.149, 4.739, 15.158], [-2.243, 2.653, 14.915], [-7.415, 10.816, 15.378], [-4.86, 6.722, 15.082], [-1.553, 8.698, 14.966], [1.356, 4.864, 15.568], [-6.854, 2.705, 14.993], [-0.675, 0.854, 15.452], [-6.144, 8.767, 15.156], [-3.566, 4.688, 15.013], [-0.244, 6.67, 14.996], [-9.434, 6.793, 15.294], [-7.083, 6.724, 16.212], [-1.113, 4.597, 16.121], [-10.345, 4.756, 16.41], [-3.773, 8.695, 16.13], [-4.49, 2.632, 16.011], [2.46, 6.793, 16.614], [-5.755, 4.623, 16.442], [0.528, 2.764, 16.762], [-5.02, 10.686, 16.533], [-2.462, 6.586, 16.344], [0.875, 8.565, 16.241], [-8.32, 8.703, 16.762], [-7.818, 4.413, 17.604], [-1.815, 2.244, 17.303], [-7.056, 10.449, 17.795], [-4.506, 6.336, 17.527], [-1.22, 8.347, 17.38], [1.587, 4.54, 17.996], [-6.528, 2.363, 17.494], [-0.301, 0.468, 17.895], [-5.791, 8.394, 17.596], [-3.211, 4.278, 17.419], [0.076, 6.326, 17.393], [-9.088, 6.486, 17.75], [-6.577, 6.134, 18.677], [-0.745, 4.021, 18.53], [-9.844, 4.182, 18.825], [-3.288, 8.102, 18.569], [-3.975, 2.051, 18.436], [2.938, 6.24, 19.024], [-5.233, 4.033, 18.903], [0.899, 2.182, 19.166], [-4.527, 10.093, 18.992], [-1.975, 6.012, 18.802], [1.353, 8.025, 18.737], [-7.812, 8.137, 19.148], [-7.461, 4.033, 20.026], [-1.564, 1.935, 19.761], [-6.736, 10.112, 20.238], [-4.179, 6.008, 19.998], [-0.88, 7.964, 19.774], [2.009, 4.133, 20.362], [-6.163, 1.99, 19.969], [-0.014, 0.123, 20.267], [-5.466, 8.057, 20.047], [-2.881, 3.965, 19.89], [0.456, 5.946, 19.853], [-8.748, 6.091, 20.158], [-6.398, 6.0, 21.104], [-0.45, 3.902, 20.952], [-9.671, 4.038, 21.22], [-3.083, 7.982, 21.002], [-3.806, 1.924, 20.893], [3.086, 6.053, 21.388], [-5.035, 3.921, 21.353], [1.159, 2.038, 21.553], [-4.351, 9.952, 21.434], [-1.804, 5.87, 21.236], [1.571, 7.88, 21.12], [-7.65, 7.978, 21.579], [-7.136, 3.674, 22.437], [-1.115, 1.552, 22.202], [-6.382, 9.674, 22.657], [-3.813, 5.61, 22.51], [-0.534, 7.653, 22.18], [2.25, 3.79, 22.746], [-1.818, 9.687, 22.46], [4.366, 7.713, 22.661], [-5.102, 7.651, 22.473], [-2.506, 3.591, 22.33], [0.736, 5.638, 22.278], [-8.427, 5.739, 22.599]]}, "structure_relaxed_in_r2scan": {"lattice_angstrom": [[4.015, 8.029, 0.0], [-12.044, 4.015, 0.0], [5.265, 1.1, 38.626]], "species": ["Ni", "Ni", "Ni", "Ni", "Ni", "Ni", "Ga", "Ga", "Ga", "Ga", "Ga", "Ga", "Ni", "Ni", "Ni", "Ni", "Ni", "Ni", "Ni", "Ni", "Ni", "Ni", "Ni", "Ni", "Ga", "Ga", "Ga", "Ga", "Ga", "Ga", "Ni", "Ni", "Ni", "Ni", "Ni", "Ni", "Ga", "As", "As", "As", "As", "As", "Al", "Al", "Al", "Al", "Al", "Al", "Al", "As", "As", "As", "As", "As", "As", "As", "Ga", "Ga", "Ga", "Ga", "Ga", "Ga", "Ga", "As", "As", "As", "As", "As", "As", "As", "Al", "Al", "Al", "Al", "Al", "Al", "Al", "As", "As", "As", "As", "As", "As", "As", "Ga", "Ga", "Ga", "Ga", "Ga", "Ga", "Ga", "As", "As", "As", "As", "As", "As", "As", "Al", "Al", "Al", "Al", "Al", "Al", "Al", "As", "As", "As", "As", "As", "As", "As", "Ga", "Ga", "Ga", "Ga", "Ga", "Ga", "Ga", "As", "As", "As", "As", "As", "As", "As", "Al", "Al", "Al", "Al", "Al", "Al", "Al", "As", "As", "As", "As", "As", "As", "As", "Ga", "Ga", "Ga", "Ga", "Ga", "Ga", "Ni", "As", "Ga", "Ga", "Ga", "Ga", "Ga", "Ga", "Ni", "Ni", "Ni", "Ni", "Ni", "Ni", "Ni", "Ga", "Ni", "Ni", "Ga", "Ga", "Ga", "Ni", "Ni", "Ga", "Ga", "Ni", "Ni", "Ni", "Ni", "Ni", "Ni", "Ga", "Ga", "Ga", "Ga", "Ga", "Ga", "Ni", "Ni", "Ni", "Ni", "Ni", "Ni", "Ni", "Ni", "Ni", "Ni", "Ni", "Ni", "Ga", "Ga", "Ga", "Ga", "Ga", "Ga", "Ni", "Ni", "Ni", "Ni", "Ni", "Ni", "Ga", "Ga", "Ga", "Ga", "Ga", "Ga", "Ni", "Ni", "Ni", "Ni", "Ni", "Ni", "Ni", "Ni", "Ni", "Ni", "Ni", "Ni", "Ga", "Ga", "Ga", "Ga", "Ga", "Ga", "Ni", "Ni", "Ni", "Ni", "Ni", "Ni", "Ni", "Ni", "Ni", "Ni", "Ni", "Ni", "Ga", "Ga", "Ga", "Ga", "Ga", "Ga", "Ni", "Ni", "Ni", "Ni", "Ni", "Ni", "Ga", "Ga", "Ga", "Ga", "Ga", "Ga", "Ni", "Ni", "Ni", "Ni", "Ni", "Ni"], "cartesian_positions_angstrom": [[-7.798, 6.342, -15.198], [-11.152, 4.345, -15.094], [1.643, 6.366, -14.979], [-4.448, 8.336, -15.35], [-5.248, 2.303, -15.193], [-1.55, 4.393, -14.755], [0.31, 8.372, -14.693], [-3.058, 6.307, -14.936], [-0.364, 2.279, -14.578], [-5.783, 10.256, -14.74], [-9.102, 8.273, -14.65], [-6.528, 4.229, -14.76], [-3.933, 4.249, -13.947], [-8.076, 10.277, -13.761], [-5.341, 6.249, -14.16], [-2.734, 2.288, -13.477], [-0.678, 6.294, -13.494], [-9.99, 6.249, -13.67], [-2.025, 8.307, -13.806], [-3.476, 10.228, -13.81], [2.605, 8.266, -13.54], [-6.754, 8.185, -13.652], [0.617, 4.231, -13.4], [-8.816, 4.158, -13.489], [-7.523, 6.048, -12.832], [1.539, 6.306, -12.63], [-11.173, 4.214, -12.693], [-5.213, 2.473, -12.762], [-4.398, 8.193, -12.884], [-1.771, 4.239, -12.313], [0.202, 8.411, -12.358], [-2.924, 6.313, -12.448], [-0.61, 2.156, -12.129], [-5.888, 10.088, -12.265], [-9.07, 8.574, -12.088], [-6.809, 4.011, -11.608], [-4.857, 5.147, -12.029], [1.465, 2.975, -11.574], [2.165, 8.424, -11.155], [-6.931, 8.179, -11.257], [-1.77, 7.977, -11.331], [-9.041, 3.847, -11.061], [2.259, 5.932, -10.099], [-6.138, 2.248, -10.103], [-2.13, 5.71, -10.079], [-1.88, 2.66, -9.989], [-6.28, 5.852, -10.0], [-5.974, 9.957, -9.768], [-10.056, 5.682, -9.614], [0.057, 5.96, -8.764], [-4.015, 2.129, -8.717], [-4.125, 6.005, -8.61], [-8.006, 10.099, -8.423], [-3.938, 9.934, -8.437], [-0.07, 2.018, -8.38], [-8.041, 6.023, -8.341], [0.007, 8.041, -7.327], [-4.05, 4.018, -7.142], [0.048, 4.097, -7.098], [-3.964, 7.928, -7.064], [-8.027, 3.94, -7.024], [-8.008, 8.076, -7.008], [-0.09, 0.027, -6.971], [-10.059, 4.011, -5.65], [2.015, 4.034, -5.641], [-6.008, 4.006, -5.649], [-5.981, 8.027, -5.651], [1.892, 8.026, -5.673], [-2.012, 4.031, -5.708], [-1.93, 8.011, -5.716], [-6.022, 10.037, -4.256], [-10.037, 6.022, -4.256], [-6.022, 2.007, -4.256], [-6.022, 6.022, -4.256], [2.007, 6.022, -4.256], [-2.007, 2.007, -4.256], [-2.007, 6.022, -4.256], [-4.015, 10.037, -2.844], [-8.029, 6.022, -2.844], [-4.015, 2.007, -2.844], [-4.015, 6.022, -2.844], [-8.029, 10.037, -2.844], [0.0, 2.007, -2.844], [0.0, 6.022, -2.844], [-8.029, 4.015, -1.422], [-8.029, 8.029, -1.422], [-4.015, 4.015, -1.422], [-4.015, 8.029, -1.422], [0.0, 0.0, -1.422], [0.0, 4.015, -1.422], [0.0, 8.029, -1.422], [-10.037, 4.015, 0.0], [2.007, 4.015, 0.0], [-6.022, 4.015, 0.0], [-6.022, 8.029, 0.0], [2.007, 8.029, 0.0], [-2.007, 4.015, 0.0], [-2.007, 8.029, 0.0], [-6.022, 10.037, 1.411], [-10.037, 6.022, 1.411], [-6.022, 2.007, 1.411], [-6.022, 6.022, 1.411], [2.007, 6.022, 1.411], [-2.007, 2.007, 1.411], [-2.007, 6.022, 1.411], [-4.015, 10.037, 2.822], [-8.029, 6.022, 2.822], [-4.015, 2.007, 2.822], [-4.015, 6.022, 2.822], [-8.029, 10.037, 2.822], [0.0, 2.007, 2.822], [0.0, 6.022, 2.822], [-8.029, 4.015, 4.245], [-8.029, 8.029, 4.245], [-4.015, 4.015, 4.245], [-4.015, 8.029, 4.245], [0.0, 0.0, 4.245], [0.0, 4.015, 4.245], [0.0, 8.029, 4.245], [-10.02, 4.054, 5.663], [2.014, 4.041, 5.684], [-6.022, 4.006, 5.676], [-6.044, 8.034, 5.637], [1.984, 8.052, 5.684], [-2.02, 3.887, 5.667], [-1.988, 8.072, 5.658], [-1.933, 5.962, 6.893], [-6.045, 10.049, 7.03], [2.076, 6.067, 7.1], [-6.231, 6.039, 7.06], [-9.95, 6.06, 7.122], [-5.902, 2.029, 7.169], [-2.128, 1.936, 7.244], [-4.054, 6.074, 8.084], [0.022, 1.871, 8.418], [-4.003, 10.223, 8.376], [-7.967, 9.832, 8.494], [-0.038, 6.015, 8.386], [-8.021, 6.111, 8.765], [-4.097, 1.977, 8.926], [-3.414, 8.081, 9.288], [-11.358, 3.863, 9.696], [-0.001, 3.947, 9.671], [-0.861, 7.7, 10.008], [-8.028, 3.998, 10.117], [-4.349, 5.604, 10.362], [-8.101, 9.933, 10.861], [2.068, 4.501, 11.008], [-7.553, 7.445, 11.124], [-5.101, 3.229, 11.098], [1.9, 7.334, 11.6], [-4.578, 9.364, 11.326], [-1.684, 5.23, 11.328], [-11.076, 5.479, 11.72], [-3.68, 1.183, 11.406], [-9.882, 3.392, 11.583], [-2.99, 7.324, 11.448], [-6.37, 5.232, 11.614], [-0.16, 3.467, 11.995], [-7.291, 3.064, 12.44], [-0.584, 7.048, 12.444], [-2.465, 2.964, 12.423], [-6.512, 9.076, 12.698], [-3.819, 4.992, 12.549], [-8.544, 5.141, 12.721], [-1.88, 9.134, 12.527], [-5.167, 7.063, 12.613], [-9.775, 7.194, 12.91], [-1.075, 1.139, 13.04], [-7.862, 11.097, 12.963], [0.893, 5.318, 13.224], [-7.263, 6.851, 13.743], [-4.613, 2.782, 13.525], [-3.948, 8.814, 13.685], [-1.436, 4.74, 13.735], [-10.555, 4.837, 14.01], [2.214, 7.007, 14.324], [-5.211, 10.815, 14.079], [0.649, 8.721, 13.832], [-2.623, 6.755, 13.902], [-5.912, 4.738, 14.018], [-8.505, 8.855, 14.337], [0.224, 2.887, 14.367], [-8.137, 4.764, 15.172], [-2.257, 2.651, 14.896], [-7.39, 10.832, 15.397], [-4.86, 6.74, 15.071], [-1.562, 8.707, 14.943], [1.382, 4.893, 15.591], [-6.853, 2.719, 14.991], [-0.662, 0.874, 15.472], [-6.139, 8.789, 15.148], [-3.577, 4.697, 15.004], [-0.249, 6.669, 14.967], [-9.425, 6.819, 15.325], [-7.08, 6.751, 16.215], [-1.1, 4.598, 16.115], [-10.333, 4.781, 16.422], [-3.764, 8.714, 16.123], [-4.494, 2.646, 15.991], [2.493, 6.821, 16.646], [-5.751, 4.648, 16.462], [0.562, 2.796, 16.791], [-4.993, 10.711, 16.543], [-2.453, 6.601, 16.312], [0.877, 8.561, 16.223], [-8.293, 8.73, 16.795], [-7.803, 4.441, 17.631], [-1.794, 2.245, 17.301], [-7.025, 10.476, 17.821], [-4.477, 6.35, 17.526], [-1.223, 8.359, 17.367], [1.602, 4.583, 18.028], [-6.522, 2.388, 17.51], [-0.264, 0.496, 17.938], [-5.766, 8.414, 17.597], [-3.2, 4.281, 17.397], [0.071, 6.342, 17.369], [-9.062, 6.512, 17.791], [-6.54, 6.157, 18.684], [-0.748, 4.033, 18.543], [-9.82, 4.209, 18.856], [-3.282, 8.122, 18.576], [-3.968, 2.048, 18.411], [2.977, 6.289, 19.074], [-5.189, 4.045, 18.928], [0.926, 2.218, 19.203], [-4.501, 10.119, 19.019], [-1.962, 6.026, 18.795], [1.357, 8.037, 18.742], [-7.78, 8.164, 19.185], [-7.423, 4.06, 20.051], [-1.552, 1.952, 19.769], [-6.694, 10.147, 20.268], [-4.155, 6.033, 20.02], [-0.877, 7.984, 19.765], [2.058, 4.181, 20.411], [-6.132, 2.017, 19.982], [0.036, 0.172, 20.32], [-5.434, 8.088, 20.063], [-2.857, 3.99, 19.896], [0.47, 5.965, 19.845], [-8.707, 6.124, 20.192], [-6.37, 6.032, 21.118], [-0.403, 3.932, 20.971], [-9.621, 4.069, 21.255], [-3.052, 8.005, 21.02], [-3.777, 1.952, 20.885], [3.139, 6.099, 21.443], [-4.998, 3.953, 21.398], [1.241, 2.084, 21.599], [-4.287, 9.982, 21.456], [-1.772, 5.903, 21.23], [1.615, 7.905, 21.117], [-7.595, 8.019, 21.621], [-7.098, 3.708, 22.48], [-1.04, 1.573, 22.221], [-6.309, 9.694, 22.676], [-3.748, 5.628, 22.548], [-0.499, 7.694, 22.162], [2.312, 3.861, 22.798], [-1.774, 9.726, 22.49], [4.451, 7.734, 22.721], [-5.051, 7.67, 22.484], [-2.451, 3.611, 22.312], [0.762, 5.685, 22.284], [-8.378, 5.779, 22.643]]}}], "notes_on_the_results": {"notes": ["the search could add or remove atoms at the chemical potentials given, as if from a reservoir, and the interface energy includes what that gained; had the two crystals been their only source, with pure elements left over or the alloy's proportions shifted, the same cells would give 1.29 J/m², or less if those elements reacted in turn", "along (001) this ordered alloy is a stack of pure planes, and the search tried only three of each face's four endings, so which parent compound's layer meets the contact, and a surplus of up to a plane, may come from that limit or from only a slight preference"]}, "run_times": ["structure search with the learned potential PET-MAD (267 atoms): 2,135 s on 16 vCPUs (AMD EPYC).", "r²SCAN relaxation in our DFT code (267 atoms): 840 s on 60 vCPUs (Intel Xeon).", "r²SCAN single point in our DFT code (267 atoms): 2,441 s on 60 vCPUs (Intel Xeon)."]}